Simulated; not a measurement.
{"formula": "Ag6IrCl12", "space_group": "R-3", "property": "relaxed structure and formation energy", "method": {"name": "r²SCAN+rVV10", "program": "dft", "known_error": "On layered crystals in our tests, it missed measured formation enthalpies by 0.08 eV per atom and volumes by 1.9% on average. Its competing phases and elements may have used any of our builds. Put on one zero, their energies agreed within 0.13 meV per atom in nine of ten, but about one magnetic run in fifty ended in another state."}, "notes": ["The values with spin–orbit coupling rest on a further run, with no atom moved. All the others leave it out.", "The hull is built from a list of measured and predicted phases of these elements, in the same method. Most of those were relaxed by a learned potential and then loosely by DFT, which in a few left the potential's cell as it was.", "In our tests the cohesive energies of 22 transition metals missed by 0.4 eV per atom on average, and a compound carries its elements' errors in proportion.", "The states at the Fermi level are averaged over about 0.1 eV.", "A label such as Cl1 counts that element's sites, in the structure's order.", "The formation energy is relative to fcc Ag, fcc Ir and Cl₂ molecules.", "Our list of phases has no other structure of this formula, so none was compared."], "caution": "Some of these results are doubtful; see the notes after them.", "structure": {"cell": {"a": 11.165, "c": 11.838}, "sites": [["Ag", "18f", 0.0311, 0.2654, 0.6445], ["Ir", "3a", 0, 0, 0], ["Cl", "18f", 0.0143, 0.2, 0.382], ["Cl", "18f", 0.034, 0.1852, 0.8882]], "relaxed_in": "r²SCAN+rVV10", "before_relaxation": {"source": "a calculated one from the Alexandria database", "space_group": "R-3", "cell": {"a": 11.053, "c": 14.348}, "sites": [["Ag", "18f", 0.0378, 0.2649, 0.6649], ["Ir", "3a", 0, 0, 0], ["Cl", "18f", 0.0198, 0.2006, 0.3813], ["Cl", "18f", 0.0694, 0.198, 0.9075]]}}, "values": {"formation_energy_eV_per_atom": -0.666, "energy_above_hull_meV_per_atom": 5, "cohesive_energy_eV_per_atom": 2.89, "band_gap_eV": 0.0, "states_at_fermi_level_per_eV_per_atom": 0.49, "unenhanced_sommerfeld_coefficient_mJ_per_K2_per_mol_of_atoms": 1.14, "density_g_per_cm3": 4.93, "volume_Å3_per_atom": 22.42, "magnetic_order": "none", "formation_energy_with_spin_orbit_eV_per_atom": -0.67, "band_gap_with_spin_orbit_eV": 0.0, "states_at_fermi_level_with_spin_orbit_per_eV_per_atom": 0.5, "dimensions_of_bonding": 2, "is_polar": false, "nearest_neighbours_Å": {"Ir–Cl": 2.32, "Ag–Cl": 2.48}, "neighbours": {"Ag": "7 Cl (4 at 2.48 to 2.65 and 3 at 3.03 to 3.18 Å)", "Ir": "6 Cl at 2.32 Å [IrCl₆ octahedron]", "Cl1": "4 Ag (3 at 2.48 to 2.65 and 1 at 3.18 Å)", "Cl2": "1 Ir at 2.32 Å and 3 Ag (1 at 2.64, 1 at 3.03 and 1 at 3.18 Å)"}, "shortest_distances_of_other_pairs_Å": {"Ag–Ag": 3.86}, "lowest_mixture_of_other_formulas": [{"formula": "Ag2IrCl6", "space_group": "R-3", "share_of_atoms": 0.474, "formation_energy_eV_per_atom": -0.705, "structure_is_by_analogy": true}, {"formula": "Ag3Cl5", "space_group": "C2/m", "share_of_atoms": 0.281, "formation_energy_eV_per_atom": -0.621, "structure_is_by_analogy": true}, {"formula": "Ag3Cl4", "space_group": "P-1", "share_of_atoms": 0.246, "formation_energy_eV_per_atom": -0.66, "structure_is_by_analogy": true}], "energy_above_that_mixture_meV_per_atom": 5}, "notes_on_the_results": {"notes": ["DFT reaches this structure both by itself and after a learned potential has taken the relaxation's first steps. No distortion of lower symmetry was looked for, except any that an order of spins or orbitals brings, so the crystal may be unstable against one.", "The crystal's relaxation moved far from the starting structure.", "Through its 7 Cl, Ag shares edges with 8 Ag and 1 Ir, and corners with 2 Ag and 1 Ir. Through its 6 Cl, Ir shares edges with 6 Ag, and corners with 6 Ag.", "The strongest bonds, judged by their lengths, form layers, and the shortest contact between those is Ag–Cl at 3.03 Å.", "No lower state came from starting with parallel or opposed spins.", "In our runs, under 1% of the halogen-rich crystals that began from a measured structure were metals without moments. So the real crystal may distort, split its valences or take moments, and have a gap, though HSE06 seldom opened one in such a metal's own structure."]}, "run_times": {"relaxation_and_ground_state": ["The learned potential PET-MAD, first guess at the structure, which DFT may not use (19 atoms): 13 s on 4 vCPUs (AMD EPYC).", "r²SCAN+rVV10 single point, 10 runs (spin-polarised): from 9 s (19 atoms, 3×3×3 k-mesh) to 26 s (38 atoms, 3×3×3 k-mesh, light settings) on 16 vCPUs (Intel Xeon), summing to 2.6 min.", "r²SCAN+rVV10 single point (19 atoms, 54 k-points, light settings): 18 s on 4 vCPUs (Intel Xeon).", "r²SCAN+rVV10 relaxation, 5 runs (19 atoms): from 24 s (100 k-points, 9 steps) to 37 s (32 k-points, spin-polarised, 9 steps) on 16 vCPUs (Intel Xeon), summing to 2.5 min.", "r²SCAN+rVV10 single point with band energies (19 atoms, 128 k-points, bands at 108 k-points): 38 s on 16 vCPUs (Intel Xeon).", "r²SCAN+rVV10 single point with density of states (19 atoms, 54 k-points, 432-point k-mesh for the density of states): 15 s on 16 vCPUs (Intel Xeon).", "r²SCAN+rVV10+SOC single point with density of states (19 atoms, 54 k-points, 432-point k-mesh for the density of states): 53 s on 16 vCPUs (Intel Xeon).", "Together these used 1.9 vCPU-hours."]}}